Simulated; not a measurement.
{"formula": "InGa2As3", "space_group": "Cc", "property": "spin–orbit splittings at the band edges", "method": {"name": "r²SCAN with spin–orbit coupling", "program": "dft", "known_error": "In our tests on 11 semiconductors with no atom heavier than tellurium, r²SCAN's split-off energies were typically 5% under the measured ones (in Carrier and Wei, arXiv:cond-mat/0403409), while its gaps are usually too narrow, and its spin splittings have had only one test against measurement (Sakano et al., arXiv:1205.3005)."}, "notes": ["The bands, and so the gap, were made self-consistent with spin–orbit coupling, with no atom moved."], "caution": "The crystal's structure or ground state is in some doubt; see the notes after the results.", "structure": {"cell": {"a": 7.085, "b": 12.295, "c": 7.073, "beta": 109.27}, "sites": [["In", "4a", 0, 0.086, 0], ["Ga", "4a", 0.0003, 0.417, -0.0001], ["Ga", "4a", 0.4992, 0.246, -0.0006], ["As", "4a", 0.364, 0.4071, 0.1102], ["As", "4a", 0.3675, 0.2399, 0.6302], ["As", "4a", 0.3918, 0.0817, 0.1321]], "relaxed_in": "r²SCAN+rVV10", "starting_structure": "a calculated one from the Alexandria database"}, "values": {"r²SCAN_gap_without_the_coupling_eV": 0.66, "r²SCAN_gap_with_the_coupling_eV": 0.56, "valence_top_at": "Γ", "conduction_bottom_at": "Γ", "valence_split_off_energy_eV": 0.33, "valence_spin_splitting_meV": 0, "valence_spin_splitting_coefficient_α_eV_Å": 0.13, "conduction_spin_splitting_meV": 0, "conduction_spin_splitting_coefficient_α_eV_Å": "under 0.05"}, "ground_state": {"method": "r²SCAN+rVV10", "program": "dft", "energy_above_hull_meV_per_atom": 11, "magnetic_order": "none"}, "notes_on_the_results": {"notes": ["Without the coupling, the valence edge at Γ has three levels within 25 meV. With it, the second pair of levels there lies 15 meV lower than the first, and the third 340 meV lower. That fits one threefold level which the crystal field has split, with a split-off energy of 332 meV, though the levels' orbitals weren't examined.", "Without the coupling, the conduction edge isn't a threefold level that lies clear of the other bands, so it gets no split-off energy.", "Spins at the valence edge: the band's two branches lie within 1 meV of each other. Near Γ they part by 2αk, with a linear coefficient α of 0.13 eV Å roughly along [1 0 0] and next to nothing across it. The spins keep mostly to one axis, along [0 1 0]. Their component along it makes up 98% of their squared length, with each direction of k weighted by its splitting squared. By the same measure, Rashba's pattern makes up 65%. But the spin–orbit field that splits the branches keeps less to one axis than the spins do, since they follow it more fully along some axes than along others. The field's share, which is the largest α² over the sum of α² along α's three principal axes, is 90%, and counts as the overall share.", "Spins at the conduction edge: the band's two branches lie within 1 meV of each other. Near Γ they have no splitting that is linear in k, or one with a coefficient under 0.05 eV Å.", "The remaining notes are on the crystal's structure and ground state.", "At its size, the gap in r²SCAN+rVV10 is typically 20 to 40% too narrow, by our tests, and can be under half the real one."]}, "run_times": {"this_property": ["r²SCAN single point, 2 runs (12 atoms): 11 s (36 k-points) and 29 s (135 k-points) on 4 vCPUs (AMD EPYC).", "r²SCAN single point with band energies (12 atoms, 100 k-points, bands at 150 k-points): 32 s on 16 vCPUs (AMD EPYC).", "r²SCAN single point with band energies (12 atoms, 100 k-points, bands at 5 k-points): 25 s on 4 vCPUs (AMD EPYC).", "r²SCAN+SOC single point with band energies (12 atoms, 60 k-points, with a search for the band edges over many further k-points): 69 s on 16 vCPUs (AMD EPYC).", "Together these used 31 vCPU-minutes."]}}